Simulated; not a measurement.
{"formula": "Y2Ru3Ge5", "space_group": "Ibam", "property": "Mössbauer parameters", "of": {"nucleus": "99Ru"}, "method": {"name": "r²SCAN", "program": "dft", "known_error": "In our tests its isomer shifts missed 11 measured ones by 0.06 mm/s on average, of a range of 1.9."}, "notes": ["The parameters are for atoms at rest. Velocities are for the γ ray of 89.4 keV. The coupling is eQVzz, for the excited level's tabulated quadrupole moment Q of +231 mb (Stone, IAEA, INDC(NDS)-0833, 2021). A site's number counts its element's sites in the structure's order.", "The isomer shift is against Ru metal, from the density at the nucleus by a straight line that is fitted to the measured shifts of 11 sites. Four of those are complex ions, which we calculated in salts of our own choice. We haven't compared this nucleus's calculated couplings with measured ones."], "caution": "The crystal's structure or ground state is in some doubt; see the notes after the results.", "structure": {"cell": {"a": 9.82, "b": 12.41, "c": 5.753}, "sites": [["Y", "8j", 0.2311, 0.3613, 0], ["Ru", "4a", 0, 0, 0.25], ["Ru", "8j", 0.0923, 0.6469, 0], ["Ge", "4b", 0.5, 0, 0.25], ["Ge", "8g", 0, 0.208, 0.25], ["Ge", "8j", 0.1741, 0.0889, 0]], "relaxed_in": "r²SCAN", "starting_structure": "a calculated one from the Materials Project"}, "values": {"sites": {"Ru1": {"isomer_shift_mm_per_s": -0.5, "quadrupole_coupling_mm_per_s": 0.5, "Vzz_1e21_V_per_m2": 6.4, "asymmetry": 0.77, "Vzz_axis": "along b (towards a neighbouring Ge)"}, "Ru2": {"isomer_shift_mm_per_s": -0.41, "quadrupole_coupling_mm_per_s": -0.35, "Vzz_1e21_V_per_m2": -4.48, "asymmetry": 0.59, "Vzz_axis": "at 13° to its shortest bond (to Ge)"}}, "mean_isomer_shift_mm_per_s": -0.44}, "ground_state": {"method": "r²SCAN", "program": "dft", "energy_above_hull_meV_per_atom": 0, "magnetic_order": "none"}, "notes_on_the_results": {"notes": ["By Löwdin's projections, Ru1's d orbitals hold 7.48 electrons, and dxy + dx²−y² − (dxz + dyz)/2 − dz² is +0.12, with z along the axis of Vzz; Ru2's d orbitals hold 7.55 electrons, and dxy + dx²−y² − (dxz + dyz)/2 − dz² is −0.18, with z along the axis of Vzz. These counts move charge from anions to cations, so they compare only between sites with like neighbours, and to about 0.03 electron. A positive imbalance makes Vzz more positive, but uneven p orbitals, which aren't counted, often outweigh it.", "The remaining notes are on the crystal's structure and ground state.", "Learned potentials relaxed some other structures of this formula and put them higher, and DFT didn't calculate them, so one may still be lower."]}, "run_times": {"this_property": ["r²SCAN single point with electric field gradients, 2 runs (20 atoms): 16 s (288 k-points) and 26 s (576 k-points) on 16 vCPUs (AMD EPYC).", "r²SCAN single point (20 atoms, 288 k-points): 24 s on 16 vCPUs (AMD EPYC).", "Together these used 18 vCPU-minutes."]}}